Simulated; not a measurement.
{"formula": "Na3POS3", "space_group": "Cmc2_1", "property": "band gap under pressure", "method": {"name": "r²SCAN, from cells of slightly less and more volume with the shape and atoms relaxed, at 0 K", "program": "dft", "known_error": "In our tests of r²SCAN on nine mostly stiff crystals without moments, the gap's dE/d ln V was on average 1.0 eV from the measured one and its dE/dP 7 meV per GPa, though a soft crystal's error per GPa can be many times that."}, "notes": ["The remaining notes are on the crystal's structure and ground state.", "The gap in r²SCAN is typically 20 to 30% too narrow, by our tests."], "values": {"gap_slope_with_pressure_meV_per_GPa": 80.2, "gap_slope_with_log_volume_eV": -2.4, "least_direct_gap_slope_with_log_volume_eV": -2.4, "hydrostatic_bulk_modulus_GPa": 30.0}, "structure": {"cell": {"a": 9.51, "b": 11.568, "c": 5.89}, "sites": [["Na", "4a", 0, 0.1293, 0], ["Na", "8b", 0.202, 0.3825, 0.0459], ["P", "4a", 0, 0.2942, 0.4355], ["O", "4a", 0, 0.3033, 0.1765], ["S", "4a", 0, 0.1199, 0.5208], ["S", "8b", 0.1792, 0.3674, 0.5626]], "relaxed_in": "r²SCAN", "starting_structure": "a measured one from the Crystallography Open Database"}, "ground_state": {"method": "r²SCAN", "program": "dft", "energy_above_hull_meV_per_atom": 0, "band_gap_eV": 3.42, "magnetic_order": "none"}, "notes_on_the_results": {"notes": ["With 2% less and more volume (steps of 0.02 in ln V), and the shape and atoms relaxed, the pressure changes by +0.63 and −0.57 GPa, which is a bulk modulus of 30.0 GPa. Each 1% of volume changes a by 0.33%, b by 0.36% and c by 0.31%.", "The r²SCAN gap changes by +49 meV when squeezed and by −47 meV when stretched, so dE/d ln V is −2.40 eV and dE/dP is 80.2 meV per GPa.", "The gap stays direct, so the least direct gap has nearly the same slope."]}, "run_times": {"this_property": ["r²SCAN relaxation in a fixed cell, 6 runs (16 atoms, 120 k-points): from 11 s (1 step) to 33 s (5 steps) on 16 vCPUs (AMD EPYC), summing to 2.1 min.", "r²SCAN single point with band energies, 2 runs (16 atoms, 32 k-points, bands at 38 k-points): 25 s each on 4 vCPUs (AMD EPYC).", "r²SCAN single point with band energies (16 atoms, 32 k-points, bands at 38 k-points): 10 s on 16 vCPUs (AMD EPYC).", "Together these used 40 vCPU-minutes."]}}